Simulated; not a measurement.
{"formula": "NbV2Pd6", "space_group": "C2/m", "property": "orbital make-up of the electronic states", "method": {"name": "r²SCAN, with Löwdin's projections of the states", "program": "our DFT code", "known_error": "In our tests on 61 crystals, our DFT code and VASP agreed within 0.05 eV on a centre and 1 point on a share nine times in ten, but another choice of orbitals often changes a share by 10 to 60% of itself, and typically moves a centre by 0.1 eV, or by 0.3 for an early metal's d and 0.7 for a metal's p."}, "notes": ["Our DFT code projects the states on free atoms' orbitals, made orthogonal by Löwdin's method, and our own script averages over energy, so counts and shares are approximate.", "A shell's centre is the mean energy of the middle 80% of its filled states, over all its element's atoms, and its marks are the means around their 10% and 90% points. Its count includes its share of the bonds, so a formally empty shell has one too.", "Energies are from the Fermi level, and states are counted down to −12 eV, or −17 for Nb 4d and V 3d. A shell may have gaps between its marks, so its centre is a mean and needn't be a level. Weight in a distant band can pull a mark far out, and the centre too.", "Densities of states are of both spins, and are converged to about 5%, except beside narrow peaks and in dips. Those at the Fermi level are averaged over about 0.1 eV, so beside a steep edge they take in its tail.", "The rest of the states lies in shells that aren't named, such as most elements' outer s, or in no orbital, as between the atoms. Most metals' empty p shells aren't projected on, so their neighbours' counts and shares take in part of that weight.", "The remaining notes are on the crystal's structure and ground state.", "r²SCAN can give a metal moments that are too large, or that the real one lacks, and can choose the wrong order."], "structure": {"cell": {"a": 4.786, "b": 13.797, "c": 4.734, "beta": 119.4}, "sites": [["Nb", "2a", 0, 0, 0], ["V", "4h", 0, 0.1683, 0.5], ["Pd", "4i", 0.3227, 0, 0.6621], ["Pd", "8j", 0.1653, 0.333, 0.8353]], "relaxed_in": "r²SCAN", "starting_structure": "a calculated one from the Alexandria database"}, "values": {"filled_shells": {"Nb 4d": {"electrons_per_atom": 4.0, "centre_eV": -2.97, "lower_mark_eV": -5.3, "upper_mark_eV": -0.6}, "V 3d": {"electrons_per_atom": 3.7, "centre_eV": -1.81, "lower_mark_eV": -4.7, "upper_mark_eV": -0.4}, "Pd 4d": {"electrons_per_atom": 9.2, "centre_eV": -3.46, "lower_mark_eV": -5.1, "upper_mark_eV": -1.5}}, "states_at_the_fermi_level_per_eV_per_atom": 0.4, "mean_states_per_eV_per_atom_in_ranges_from_the_fermi_level": {"−1.5 to 0 eV": 0.9, "−0.3 to 0 eV": 0.44, "0 to 0.3 eV": 0.66, "0 to 1.5 eV": 0.82}, "shares_at_the_fermi_level_percent": {"V 3d": 41, "Pd 4d": 22, "Nb 4d": 20, "the rest": 17}, "states_at_the_fermi_level_per_eV_per_atom_of_its_element": {"Nb 4d": 0.72, "V 3d": 0.75, "Pd 4d": 0.13}}, "ground_state": {"method": "r²SCAN", "program": "our DFT code", "energy_above_hull_meV_per_atom": 63, "magnetic_order": "antiferromagnetic"}, "notes_on_the_results": {"notes": ["Within 1.5 eV of the Fermi level the density of states, per eV and atom and averaged over about 0.1 eV, is highest (1.51) at −1.30 eV. Within 1.5 eV of the Fermi level it is lowest (0.39) at −0.05 eV."]}, "run_times": {"this_property": ["Our DFT code, r²SCAN single point with density of states (18 atoms, 243 k-points, 1,280-point k-mesh for the density of states, spin-polarised): 3.7 min on 16 vCPUs (AMD EPYC)."]}}